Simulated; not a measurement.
{"formula": "Na2S", "space_group": "Pnma", "property": "spin–orbit splittings at the band edges", "method": {"name": "r²SCAN with spin–orbit coupling", "program": "dft", "known_error": "In our tests on 11 semiconductors with no atom heavier than tellurium, r²SCAN's split-off energies were typically 5% under the measured ones (in Carrier and Wei, arXiv:cond-mat/0403409), while its gaps are usually too narrow, and its spin splittings have had only one test against measurement (Sakano et al., arXiv:1205.3005)."}, "notes": ["The bands, and so the gap, were made self-consistent with spin–orbit coupling, with no atom moved.", "The crystal has an inversion, which with time reversal keeps every level twofold, so no band's spins are split.", "The remaining notes are on the crystal's structure and ground state.", "A real form can lie above another if it is made at high pressure or temperature. DFT can also misrank two forms, as r²SCAN puts rutile above anatase, and hcp Co above bcc.", "The gap in r²SCAN is typically 20 to 30% too narrow, by our tests."], "structure": {"cell": {"a": 7.097, "b": 4.29, "c": 8.327}, "sites": [["Na", "4c", 0.0233, 0.25, 0.1688], ["Na", "4c", 0.1454, 0.25, 0.5723], ["S", "4c", 0.2536, 0.25, 0.8868]], "relaxed_in": "r²SCAN", "starting_structure": "a calculated one from the Materials Project"}, "values": {"r²SCAN_gap_without_the_coupling_eV": 2.9, "r²SCAN_gap_with_the_coupling_eV": 2.89, "valence_top_at": "Γ", "conduction_bottom_at": "Γ", "valence_spin_splitting_meV": 0, "valence_spin_splitting_coefficient_α_eV_Å": 0, "conduction_spin_splitting_meV": 0, "conduction_spin_splitting_coefficient_α_eV_Å": 0}, "ground_state": {"method": "r²SCAN", "program": "dft", "energy_above_hull_meV_per_atom": 35, "magnetic_order": "none"}, "notes_on_the_results": {"notes": ["Without the coupling, neither edge is a threefold level that lies clear of the other bands, so no split-off energy is given.", "The remaining notes are on the crystal's structure and ground state.", "The crystal lies 35 meV per atom above another structure of this formula, a measured one (COD 4344366) in space group Fm-3m."]}, "run_times": {"this_property": ["r²SCAN+SOC single point with band energies (12 atoms, 54 k-points, with a search for the band edges over many further k-points): 9 s on 16 vCPUs (AMD EPYC)."]}}